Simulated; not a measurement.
{"formula": "K2PuOs3O12", "space_group": "C2", "property": "magnetic ground state among collinear orders", "method": {"name": "r²SCAN", "program": "dft", "known_error": "On compounds of Ce, Yb and the actinides in our tests, it told rightly whether a magnet has a net moment or is an antiferromagnet in 29 of 41, and gave moments to 30 of 43 that have no magnetic order."}, "notes": ["The moments are spins alone, and a site's is that within a sphere whose radius is about 0.4 of its atom's shortest bond. That holds only a third to three quarters of a 4d or 5d ion's spin.", "A label such as Os1 counts that element's sites, in the structure's order.", "The values with spin–orbit coupling rest on a further run, with no atom moved and the spins started along c. All the others leave it out. A small change in an actinide's spin doesn't show that the coupling matters little.", "A partly filled 5f shell has several states in r²SCAN, and a calculation can end in one that is up to 0.1 eV per atom above the lowest, with another gap and another ranking of the magnetic orders. An order of the 5f electrons can distort a crystal far more here than it really does: in our tests it strained a cubic one by 3.5%.", "The moments on plutonium are the spins alone, without the orbital moment, which opposes the spin and is usually as large or larger. The real moments on plutonium, and their order, may be quite different, or they may vanish.", "r²SCAN puts the filled 5f levels of plutonium too high and the empty ones too low, which can close a gap.", "Without a U, r²SCAN can turn an insulating oxide or halide with moments into a metal.", "The magnetic orders were compared without spin–orbit coupling, which is strong on Os, and can change which is lowest.", "r²SCAN can give a metal moments that are too large, or that the real one lacks, and can choose the wrong order."], "caution": "Some of these results are doubtful; see the notes after them.", "structure": {"cell": {"a": 12.459, "b": 7.228, "c": 7.381, "beta": 124.35}, "sites": [["K", "4c", 0.1343, 0, 0.869], ["Pu", "2a", 0, 0.5673, 0], ["Os", "2b", 0, 0.5723, 0.5], ["Os", "4c", 0.2493, 0.8206, 0.4996], ["O", "4c", 0.0825, 0.5754, 0.8108], ["O", "4c", 0.1105, 0.7725, 0.5313], ["O", "4c", 0.1159, 0.3908, 0.5296], ["O", "4c", 0.1347, 0.7843, 0.189], ["O", "4c", 0.1382, 0.357, 0.1902], ["O", "4c", 0.1975, 0.0726, 0.4642]], "relaxed_in": "r²SCAN", "starting_structure": "a calculated one from the Alexandria database"}, "values": {"magnetic_order": "antiferromagnetic", "kind_of_order_is_decided_in_this_method": false, "net_moment_μB_per_formula_unit": 0.0, "site_moments_μB": {"Pu": [2.94, -2.94], "Os1": [0.52, -0.52], "Os2": [0.51, -0.51], "O2": [0.04, -0.04], "O5": [0.11, -0.11], "O4": [0.04, -0.04]}, "with_spin_orbit": {"sizes_of_spin_moments_μB": {"Pu": {"from": 2.56, "to": 2.71}, "Os": {"from": 0.37, "to": 0.51}}, "net_spin_moment_μB_per_formula_unit": 0.35}, "without_it_on_the_same_k_points": {"sizes_of_spin_moments_μB": {"Pu": 2.94, "Os": 0.51}, "net_spin_moment_μB_per_formula_unit": 0.0}}, "ground_state": {"method": "r²SCAN", "program": "dft", "energy_above_hull_meV_per_atom": 66}, "notes_on_the_results": {"notes": ["By their coarse meshes of k-points, the list's energies can be several meV off.", "The crystal's relaxation began in space group R-3m with 18 atoms in the primitive cell, and didn't keep that symmetry.", "The magnetic order is undecided, since the orders that were compared may have ended in different structures or states. The values are for the one that ends lowest. Spins are parallel out to 3.59 Å, and opposed in all of the Os1–Os2 pairs at 3.61 Å and in all of the Os2–Os2 pairs at 3.61 Å. The spins form (010) layers 1.8 Å apart, two up and two down. The pairs that O bridges at over 140° are Os–O–Os at 3.61 Å (146 to 149°), all opposed.", "This is the lowest state found from 21 collinear starts. The list's distances and energies, per Pu or Os atom, are from rougher runs with fewer k-points, on one structure from earlier in the search, far from the final one. With the two compared states relaxed and with the full k-points, this state lies 27 meV per Pu or Os atom below parallel spins.", "This order ends lower than in the list, after a relaxation that shifts atoms by up to 0.50 Å.", "This order's structure is far from that of the state with which it's compared, and no relaxation from it ended with parallel spins, so their difference needn't be a coupling of the spins.", "The spins lie far apart for so large a coupling. So the final difference probably comes from a distortion or a state that only one of the orders reached."]}}